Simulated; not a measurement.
{"formula": "CeRhSi", "space_group": "Pnma", "property": "band gap", "method": {"name": "HSE06, without phonons or spin–orbit coupling", "program": "dft", "known_error": "We have no test on such magnets, and in our tests on 44 magnetic insulators of 3d metals HSE06 missed the measured gap by 0.7 eV on average."}, "notes": ["HSE06's band edges were sought on its k-mesh, at points where the ground state's bands lie at or near their edges, and where its own levels pointed to a narrower gap. So a place that symmetry doesn't fix is usually taken from those bands, and is only rough.", "Coordinates of k are in the reciprocal axes of the conventional cell.", "The remaining notes are on the crystal's structure and ground state.", "r²SCAN leaves the 4f electron of trivalent Ce at the Fermi level, which can make an insulator a metal. A partly filled 4f shell has several states in r²SCAN, and a calculation can end in one that is up to 0.1 eV per atom above the lowest.", "r²SCAN can choose the wrong magnetic order, or give one to a crystal that really has none."], "caution": "The crystal's structure or ground state is in some doubt; see the notes after the results.", "structure": {"cell": {"a": 7.407, "b": 4.365, "c": 6.85}, "sites": [["Ce", "4c", 0.0118, 0.25, 0.1612], ["Rh", "4c", 0.367, 0.25, 0.9284], ["Si", "4c", 0.1922, 0.25, 0.6129]], "relaxed_in": "r²SCAN", "starting_structure": "a calculated one from the Alexandria database"}, "values": {"band_gap_eV": 0.28, "gap_type": "indirect", "valence_top_at": "near k = (0.01, 0.22, 0.28)", "conduction_bottom_at": "zone-boundary point k = (0, 0.5, 0.5)", "least_direct_gap_eV": 0.36, "least_direct_gap_at": "near k = (0.01, 0.24, 0.28)", "sizes_of_the_largest_moments_within_atomic_spheres_μB": {"Ce": 0.95}}, "ground_state": {"method": "r²SCAN", "program": "dft", "energy_above_hull_meV_per_atom": 2, "band_gap_eV": 0.11, "magnetic_order": "antiferromagnetic", "kind_of_order_is_decided_in_this_method": false}, "notes_on_the_results": {"notes": ["The remaining notes are on the crystal's structure and ground state.", "The magnetic order is undecided, since the states that were compared may fill their orbitals differently."]}, "run_times": {"this_property": ["HSE06 single point with band energies, 6 runs (12 atoms, 45 k-points, spin-polarised): from 8.8 min (bands at 13 k-points) to 19 min (bands at 27 k-points) on 16 vCPUs, summing to 94 min.", "PBEsol+U single point, 2 runs (12 atoms, 18 k-points, spin-polarised): 37 to 67 s each on 4 vCPUs (AMD EPYC).", "PBEsol+U search for the lowest filling of the orbitals (12 atoms, 18 k-points, spin-polarised, light settings): 54 s on 4 vCPUs (AMD EPYC).", "Together these used 25 vCPU-hours."]}}